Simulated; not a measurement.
{"formula": "Au5SnSi", "space_group": "P4/mmm", "property": "Mössbauer parameters", "of": {"nucleus": "197Au"}, "method": {"name": "r²SCAN", "program": "dft", "known_error": "Those of linear gold(I) were 11 to 38% too small, and those of square-planar gold(III) up to 1.9 mm/s off, most of all where the measured one is near zero."}, "notes": ["Spin–orbit coupling is left out, which can move the gradients at and beside Au and Sn. In our tests it moved some heavy elements' by next to nothing, and Bi's in Bi₂Se₃ by over half."], "caution": "Some of these results are doubtful; see the notes after them.", "values": {"sites": {"Au1": {"isomer_shift_mm_per_s": null, "quadrupole_splitting_mm_per_s": -0.18, "Vzz_1e21_V_per_m2": -1.73, "asymmetry": 0, "Vzz_axis": "along c"}, "Au2": {"isomer_shift_mm_per_s": null, "quadrupole_splitting_mm_per_s": 0.38, "Vzz_1e21_V_per_m2": 3.55, "asymmetry": 0.17, "Vzz_axis": "at right angles to c"}}}, "structure": {"cell": {"a": 4.296, "c": 7.026}, "sites": [["Au", "1a", 0, 0, 0], ["Au", "4i", 0, 0.5, 0.2969], ["Sn", "1c", 0.5, 0.5, 0], ["Si", "1b", 0, 0, 0.5]], "relaxed_in": "r²SCAN", "starting_structure": "a calculated one from the Alexandria database"}, "ground_state": {"method": "r²SCAN", "program": "dft", "energy_above_hull_meV_per_atom": 71, "magnetic_order": "none"}, "notes_on_the_results": {"notes": ["The parameters are for atoms at rest. Velocities are for the γ ray of 77.3 keV. The splitting has the sign of eQVzz, for the ground level's tabulated quadrupole moment Q of +547 mb (Stone, IAEA, INDC(NDS)-0833, 2021). A site's number counts its element's sites in the structure's order.", "At Au1 the isomer shift comes out as −0.31 mm/s.", "At Au1, a coarser mesh of k-points changes the quadrupole splitting by 0.02 mm/s.", "At Au2 the isomer shift comes out as +1.19 mm/s.", "By Löwdin's projections in the DFT code, Au1's d orbitals hold 9.73 electrons, and dxy + dx²−y² − (dxz + dyz)/2 − dz² is −0.01, with z along the axis of Vzz; Au2's d orbitals hold 9.67 electrons, and dxy + dx²−y² − (dxz + dyz)/2 − dz² is −0.10, with z along the axis of Vzz. These counts move charge from anions to cations, so they compare only between sites with like neighbours, and to about 0.03 electron. A positive imbalance makes Vzz more positive, but uneven p orbitals, which aren't counted, often outweigh it.", "The isomer shift is against a source in Pt, from the density at the nucleus by a straight line that is fitted to the measured shifts of 12 sites. It misses those by nearly a fifth of their range, so the shift isn't given as a value."]}, "run_times": {"this_property": ["r²SCAN single point with electric field gradients (7 atoms, 3,072 k-points): 90 s on 4 vCPUs (Intel Xeon).", "r²SCAN single point with electric field gradients on a coarser k-mesh as a check (7 atoms, 1,440 k-points): 30 s on 4 vCPUs (Intel Xeon).", "r²SCAN single point (7 atoms, 640 k-points): 18 s on 4 vCPUs (AMD EPYC).", "Together these used 9.2 vCPU-minutes."]}}